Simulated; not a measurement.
{"formula": "SrBe2N2", "space_group": "I4/mcm", "property": "dielectric response", "method": {"name": "r²SCAN perturbation theory, at 0 K", "program": "dft", "known_error": "In our tests against measurements, in r²SCAN, electronic permittivities of main-group and closed-shell compounds were typically 4% too high (65 crystals), and static ones under 20 were 4% off (85, mostly measured at room temperature)."}, "notes": ["The indices and the reflectance, at normal incidence, hold well below the gap and above the vibrations, and the polarisability is by Clausius and Mossotti's relation. A single permittivity is a mean over directions, and the single index and the reflectance follow from the mean electronic permittivity. The principal indices are listed lowest first, and the birefringence is their spread.", "Tensors have x along a and y in the plane of a and b, and a Born tensor is that of the atom at its site's listed position, with a row for each direction of the field.", "The listed frequencies are harmonic, at Γ and transverse, with each degenerate set given once. Stability away from Γ wasn't calculated.", "The remaining notes are on the crystal's structure and ground state.", "The gap in r²SCAN is typically 20 to 30% too narrow, by our tests."], "structure": {"cell": {"a": 5.598, "c": 7.564}, "sites": [["Sr", "4a", 0, 0, 0.25], ["Be", "8h", 0.127, 0.627, 0], ["N", "8h", 0.3321, 0.8321, 0]], "relaxed_in": "r²SCAN", "starting_structure": "a measured one from the Crystallography Open Database"}, "values": {"static_permittivity": 11.9, "electronic_permittivity": 4.66, "ionic_permittivity": 7.24, "refractive_index": 2.16, "principal_refractive_indices": [2.149, 2.149, 2.177], "birefringence": 0.028, "reflectance_below_the_gap": 0.134, "electronic_polarisability_Å3_per_formula_unit": 7.77, "static_permittivity_tensor": [[10.3, 0, 0], [0, 10.3, 0], [0, 0, 15.2]], "electronic_permittivity_tensor": [[4.62, 0, 0], [0, 4.62, 0], [0, 0, 4.74]], "born_charges_e": [{"site": "Sr", "mean": 2.34, "tensor": [[2.04, 0, 0], [0, 2.04, 0], [0, 0, 2.93]]}, {"site": "Be", "mean": 1.49, "tensor": [[2.0, 0.15, 0], [0.15, 2.0, 0], [0, 0, 0.45]]}, {"site": "N", "mean": -2.65, "tensor": [[-3.02, -0.41, 0], [-0.41, -3.02, 0], [0, 0, -1.92]]}], "infrared_active_frequencies_cm-1": [184, 211, 620, 644, 826, 918], "permittivity_that_each_adds": [3.3, 2.23, 0.2, 0.18, 0.27, 1.07], "other_optical_frequencies_cm-1": [125, 136, 214, 222, 290, 564, 602, 636, 659, 695, 697, 836, 1033, 1045], "highest_polar_longitudinal_frequency_cm-1": 1093}, "ground_state": {"method": "r²SCAN", "program": "dft", "energy_above_hull_meV_per_atom": 0, "magnetic_order": "none"}, "notes_on_the_results": {"notes": ["Of the 7.24 that the ions add to the mean permittivity, 3.30 comes from the vibration at 184 cm⁻¹ (kinetic energy 54% N, 33% Sr and 13% Be), 2.23 from that at 211 cm⁻¹ (44% N, 34% Sr and 22% Be) and 1.07 from that at 918 cm⁻¹ (51% Be and 49% N). The polar vibrations' mean frequency, weighted by what each adds and taken over inverse squares, is 220 cm⁻¹.", "The lowest optical vibration's kinetic energy is 96% Sr, and the highest one's 65% Be and 35% N.", "The structure's symmetry forbids piezoelectricity."]}, "run_times": {"this_property": ["r²SCAN DFPT Γ-point phonons, permittivity and Born charges with their ground state (10 atoms, 5×5×5 k-mesh, further k-points of its own for the field's response): 14 s on 16 vCPUs (AMD EPYC)."]}}